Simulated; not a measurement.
{"material": "amorphous Pr₀.₇Al₀.₃O₁.₅ on Ge₇Sn", "family": "amorphous insulators on silicon, germanium and other cubic channels", "design": {"channel": "Ge7Sn", "host": "Pr", "guest": "Al", "share": 0.3, "nitrogen": 0}, "what": "one cell of amorphous Pr₀.₇Al₀.₃O₁.₅", "formula": "Al12Pr28O60", "method": "Quenched from the melt with the learned potential PET-MAD, which also gave the vibrations, and relaxed with its cell in r²SCAN (our DFT code). The gap with vibrations is from one snapshot, so its difference from the gap at rest is noisy. A gap is at Γ. It passes over one filled level for every 20 anions, and up to as many empty ones that are spread over fewer than ten atoms. The optical permittivity is from r²SCAN in VASP.", "check_against_measurements": {"summary": "This method failed its check, against internal photoemission from one group on 12 channels and photoemission from seven groups on silicon. Between channels, a change in the insulator's conduction edge over the channel's valence edge was 0.68 eV off (root mean square), where 0.5 was allowed and predicting no change gives 0.70. A change of insulator was 0.69 eV off for electrons, against 0.64, and 0.87 for holes, against 0.92. Without silica, both were about twice as far off as predicting no change. Against internal photoemission, the conduction edges of insulators other than silica lay 0.5 eV too low on silicon, on average, and 0.5 eV too high on germanium. Barriers for holes were 0.7 eV too high on average, and Al₂O₃'s and HfO₂'s on silicon 0.9 to 2.3 eV too high. Nine of the alloy channels weren't compared, SiGe among them. The channel's gap, which the barrier for electrons subtracts, is unchecked, as are the density, the permittivity and the bonds.", "properties": {}}, "known_limit": "Where our DFT code holds a lanthanide's 4f shell in the core, it uses pslibrary's PAW files with an added f projector. That projector was set by agreement with VASP, so a repeat in VASP isn't wholly independent.", "caveats": ["The learned potential treated Pr as La. DFT has Pr with its 4f shell in the core, so the edges leave out any 4f levels.", "By our own rule, a cell is partly crystallised if its cations' strongest Bragg peak is over half a perfect crystal's. Glassy ones have 0.15 to 0.4 of it, and some lie between.", "The hybrid's gaps of these glasses can miss those of real films by about 2 eV either way. Silica's is 9.9 eV against a measured 8.9 (Afanas'ev and Stesmans, 2000)."], "quench_ps": 14.1, "partly_crystallised": false, "density_g_cm3": 5.645, "optical_permittivity_zz": 3.781, "gap_ev": {"r2scan": 3.725, "hse06": 4.666, "dielectric_dependent_pbe0": 5.529, "dielectric_dependent_pbe0_with_vibrations": 5.08}, "cations": {"Al": {"anions_around": 4.0, "median_bond_angstrom": 1.766}, "Pr": {"anions_around": 6.75, "median_bond_angstrom": 2.457}}, "largest_force_left_ev_angstrom": 0.057, "structure_from_learned_potential": {"lattice_angstrom": [[11.632, 0.0, 0.0], [0.0, 11.632, 0.0], [0.0, 0.0, 11.632]], "sites_fractional": [["O", 0.1744, 0.9935, 0.298], ["Al", 0.4066, 0.2229, 0.8889], ["Pr", 0.053, 0.6535, 0.7612], ["O", 0.4925, 0.4583, 0.2289], ["Al", 0.554, 0.8119, 0.5843], ["O", 0.5454, 0.5015, 0.4748], ["Pr", 0.1514, 0.4455, 0.5509], ["Al", 0.1661, 0.4668, 0.2812], ["O", 0.6302, 0.686, 0.354], ["Pr", 0.3565, 0.7548, 0.7642], ["Pr", 0.6926, 0.8821, 0.3133], ["O", 0.0476, 0.1777, 0.3323], ["O", 0.8047, 0.0538, 0.2754], ["O", 0.3398, 0.3145, 0.7888], ["O", 0.2543, 0.882, 0.0996], ["Pr", 0.4412, 0.6342, 0.3144], ["O", 0.9144, 0.0974, 0.8815], ["O", 0.0425, 0.663, 0.5248], ["Pr", 0.9379, 0.1254, 0.6802], ["O", 0.1923, 0.7608, 0.8761], ["O", 0.481, 0.1214, 0.7895], ["Pr", 0.8458, 0.4253, 0.6372], ["O", 0.0481, 0.4397, 0.7126], ["O", 0.488, 0.6176, 0.8341], ["O", 0.8637, 0.6422, 0.6998], ["O", 0.3929, 0.156, 0.2503], ["O", 0.0477, 0.0818, 0.084], ["O", 0.0273, 0.3015, 0.0054], ["O", 0.3854, 0.9117, 0.8933], ["Pr", 0.635, 0.0873, 0.6186], ["Pr", 0.1771, 0.6613, 0.0569], ["Pr", 0.8239, 0.9095, 0.9306], ["O", 0.0774, 0.5327, 0.1796], ["O", 0.2532, 0.3503, 0.2553], ["O", 0.5452, 0.8966, 0.7149], ["O", 0.2506, 0.1333, 0.4649], ["Pr", 0.2043, 0.1825, 0.1666], ["O", 0.2482, 0.5563, 0.3769], ["Pr", 0.9571, 0.63, 0.3352], ["Pr", 0.4606, 0.8337, 0.0715], ["O", 0.8528, 0.3137, 0.2887], ["O", 0.5781, 0.9243, 0.4847], ["O", 0.765, 0.2286, 0.6925], ["Pr", 0.4508, 0.4872, 0.6586], ["Al", 0.9499, 0.1713, 0.0097], ["O", 0.247, 0.5976, 0.661], ["Pr", 0.8777, 0.8073, 0.5766], ["Pr", 0.1617, 0.3848, 0.8817], ["Al", 0.7454, 0.7045, 0.0941], ["O", 0.7946, 0.7038, 0.9506], ["Pr", 0.5355, 0.1339, 0.115], ["Pr", 0.9079, 0.4735, 0.0341], ["O", 0.258, 0.8895, 0.6175], ["Pr", 0.4053, 0.0074, 0.3864], ["O", 0.8308, 0.4397, 0.8477], ["O", 0.6384, 0.2422, 0.2405], ["Pr", 0.1599, 0.9574, 0.9316], ["Pr", 0.7022, 0.3007, 0.8824], ["O", 0.6922, 0.4433, 0.0451], ["O", 0.0505, 0.0001, 0.5236], ["O", 0.3322, 0.358, 0.5504], ["O", 0.957, 0.2853, 0.5339], ["Pr", 0.6912, 0.4526, 0.2464], ["Al", 0.1268, 0.9527, 0.6486], ["O", 0.2809, 0.491, 0.9832], ["O", 0.4851, 0.1583, 0.5087], ["Al", 0.5086, 0.9783, 0.8401], ["O", 0.4332, 0.7234, 0.5638], ["Pr", 0.4234, 0.3197, 0.3696], ["Al", 0.6614, 0.6044, 0.4778], ["Pr", 0.4722, 0.5067, 0.0255], ["Al", 0.1218, 0.0776, 0.4151], ["Al", 0.2186, 0.8601, 0.2426], ["Pr", 0.2263, 0.7314, 0.4935], ["O", 0.5239, 0.9562, 0.2188], ["O", 0.8754, 0.8152, 0.3738], ["O", 0.9945, 0.8711, 0.0099], ["O", 0.099, 0.7709, 0.255], ["Al", 0.7842, 0.1934, 0.2249], ["O", 0.6667, 0.709, 0.5927], ["O", 0.5154, 0.2883, 0.9682], ["Pr", 0.3211, 0.1713, 0.6412], ["O", 0.1502, 0.0774, 0.7335], ["O", 0.8126, 0.1958, 0.073], ["O", 0.3684, 0.6626, 0.1264], ["O", 0.793, 0.5333, 0.4566], ["Al", 0.9699, 0.296, 0.3826], ["O", 0.3324, 0.8177, 0.3319], ["O", 0.6293, 0.4352, 0.7289], ["O", 0.3142, 0.1583, 0.9892], ["O", 0.0528, 0.5555, 0.9328], ["Pr", 0.9646, 0.9351, 0.2068], ["O", 0.023, 0.8666, 0.718], ["O", 0.6093, 0.981, 0.952], ["Pr", 0.6978, 0.6114, 0.8067], ["O", 0.7813, 0.8506, 0.1278], ["O", 0.5965, 0.6841, 0.1025], ["O", 0.0506, 0.4261, 0.3755], ["O", 0.8017, 0.9832, 0.6444], ["O", 0.8248, 0.6053, 0.1789]]}, "structure_after_r2scan": {"lattice_angstrom": [[11.686, -0.076, -0.022], [-0.076, 11.323, 0.226], [-0.022, 0.226, 11.63]], "sites_fractional": [["O", 0.1791, 0.9961, 0.2958], ["Al", 0.3965, 0.2255, 0.8864], ["Pr", 0.0564, 0.6521, 0.7587], ["O", 0.4917, 0.4533, 0.2314], ["Al", 0.5554, 0.8112, 0.5875], ["O", 0.5401, 0.4995, 0.475], ["Pr", 0.1454, 0.4458, 0.5563], ["Al", 0.1674, 0.4727, 0.2816], ["O", 0.6348, 0.6868, 0.3541], ["Pr", 0.3551, 0.7572, 0.7663], ["Pr", 0.6962, 0.8878, 0.3172], ["O", 0.0531, 0.1833, 0.3277], ["O", 0.82, 0.0527, 0.2716], ["O", 0.3388, 0.3236, 0.7819], ["O", 0.2525, 0.8861, 0.0993], ["Pr", 0.4461, 0.6339, 0.311], ["O", 0.9373, 0.0929, 0.8792], ["O", 0.0468, 0.6495, 0.5259], ["Pr", 0.9377, 0.1164, 0.6735], ["O", 0.188, 0.7711, 0.8692], ["O", 0.4777, 0.1276, 0.7885], ["Pr", 0.8476, 0.4211, 0.6456], ["O", 0.0436, 0.4265, 0.7198], ["O", 0.4913, 0.6177, 0.832], ["O", 0.8652, 0.6354, 0.6986], ["O", 0.3951, 0.1605, 0.242], ["O", 0.046, 0.0751, 0.0873], ["O", 0.0375, 0.3013, 0.0174], ["O", 0.391, 0.9113, 0.8964], ["Pr", 0.6326, 0.089, 0.62], ["Pr", 0.1732, 0.6665, 0.0512], ["Pr", 0.8229, 0.9139, 0.9422], ["O", 0.0733, 0.5385, 0.1818], ["O", 0.2475, 0.3543, 0.2467], ["O", 0.5459, 0.901, 0.7157], ["O", 0.257, 0.1367, 0.4585], ["Pr", 0.2021, 0.183, 0.162], ["O", 0.2592, 0.5519, 0.3785], ["Pr", 0.9537, 0.6218, 0.3368], ["Pr", 0.456, 0.8392, 0.0763], ["O", 0.8657, 0.3231, 0.2739], ["O", 0.5785, 0.9269, 0.4835], ["O", 0.7662, 0.2226, 0.7022], ["Pr", 0.4461, 0.4896, 0.66], ["Al", 0.9572, 0.1707, 0.0068], ["O", 0.2444, 0.5977, 0.6673], ["Pr", 0.8776, 0.8024, 0.5744], ["Pr", 0.1643, 0.3842, 0.8838], ["Al", 0.7375, 0.7033, 0.0975], ["O", 0.7762, 0.7139, 0.9509], ["Pr", 0.5464, 0.1424, 0.1215], ["Pr", 0.9083, 0.4653, 0.041], ["O", 0.2596, 0.8874, 0.6122], ["Pr", 0.4088, 0.0102, 0.3847], ["O", 0.8272, 0.4381, 0.8545], ["O", 0.6564, 0.2383, 0.2434], ["Pr", 0.1515, 0.9678, 0.9301], ["Pr", 0.6911, 0.2991, 0.8832], ["O", 0.6844, 0.4434, 0.0439], ["O", 0.0528, 0.0002, 0.5191], ["O", 0.3226, 0.3598, 0.5524], ["O", 0.9538, 0.2809, 0.5312], ["Pr", 0.6883, 0.4502, 0.2492], ["Al", 0.129, 0.949, 0.6439], ["O", 0.2805, 0.5058, 0.9733], ["O", 0.484, 0.1618, 0.5081], ["Al", 0.5122, 0.9819, 0.8418], ["O", 0.4339, 0.7194, 0.5718], ["Pr", 0.4053, 0.3232, 0.3727], ["Al", 0.6604, 0.6, 0.4797], ["Pr", 0.4701, 0.5118, 0.0286], ["Al", 0.1277, 0.08, 0.4109], ["Al", 0.2222, 0.8599, 0.2437], ["Pr", 0.2297, 0.7279, 0.491], ["O", 0.5281, 0.9571, 0.2201], ["O", 0.8758, 0.8085, 0.3743], ["O", 0.9971, 0.8568, 0.0177], ["O", 0.1048, 0.7671, 0.2708], ["Al", 0.7995, 0.1952, 0.2174], ["O", 0.6672, 0.7058, 0.5941], ["O", 0.5009, 0.287, 0.9732], ["Pr", 0.3228, 0.1709, 0.641], ["O", 0.1532, 0.0745, 0.7269], ["O", 0.8182, 0.1994, 0.0624], ["O", 0.3622, 0.6633, 0.1282], ["O", 0.7901, 0.5254, 0.4604], ["Al", 0.9729, 0.2977, 0.38], ["O", 0.3377, 0.818, 0.3323], ["O", 0.6261, 0.4299, 0.7307], ["O", 0.2806, 0.1665, 0.9681], ["O", 0.0479, 0.555, 0.9334], ["Pr", 0.9691, 0.9226, 0.2093], ["O", 0.0191, 0.8636, 0.7103], ["O", 0.6136, 0.9948, 0.9521], ["Pr", 0.6988, 0.6074, 0.8075], ["O", 0.7786, 0.8508, 0.1332], ["O", 0.5889, 0.6823, 0.1111], ["O", 0.0544, 0.4306, 0.3795], ["O", 0.7988, 0.9792, 0.6319], ["O", 0.8221, 0.6005, 0.1779]]}, "run_times": ["r²SCAN and HSE06 on the channel's crystal in our DFT code (8 atoms): 55 s on 16 vCPUs (Intel Xeon).", "melt, quench and vibrations of the glass with PET-MAD, 6 runs (100 atoms): 1,704 to 2,248 s each on 4 vCPUs (AMD EPYC).", "r²SCAN relaxation of the glass in our DFT code, 6 runs (100 atoms): 174 to 504 s each on 16 vCPUs (AMD EPYC).", "levels of the glass in our DFT code, once with HSE06 and twice with dielectric-dependent PBE0, 6 runs (100 atoms): 369 to 970 s each on 16 vCPUs (AMD EPYC, Intel Xeon).", "melt and quench of the insulator on the channel with PET-MAD, 10 runs (229 atoms): 411 to 1,813 s each on 16 vCPUs (AMD EPYC, Intel Xeon).", "r²SCAN relaxation of the stack in our DFT code, 10 runs (229 atoms): 398 to 864 s each on 16 vCPUs (AMD EPYC, Intel Xeon)."]}